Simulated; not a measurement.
{"series": "A free film of a compound in the phase polar orthorhombic (Pca2₁) with (001) faces, 8 layers of cations thick, at its crystal's own lattice, with 2 × (H2O taken up) on each face of the cell", "what_changes": "the compound", "about": "These values are gathered from the members' own records, and the series may have further members that aren't given here. A pair of members is compared in the methods that have both. The methods disagree on it if two put it in opposite orders, each by more than any stated margin, and it's otherwise too close to tell if one is within that margin. Signs are counted likewise. A percentage is null where the mean size is within the margin. Agreement between methods doesn't show that they're right.", "quantities": [{"quantity": "the film's energy over the compound's usual crystal, against free H2O at 0 K, in meV per cation", "methods_and_checks": ["Single points, in VASP unless another code is named, on r²SCAN+rVV10 structures that the learned potential PET-MAD searched, at 0 K with static nuclei. One-shot HSE06 is HSE06's energy and levels on r²SCAN+rVV10's orbitals, without self-consistency. r²SCAN+rVV10's adsorption energies of water, with no vibrations, against 10 heats measured on oxides' powders: 39% off on average (our mark is 25%), and 10 are too large in size; the changes between them are 59% off (mark 50%), and 26 of 33 go the right way. This missed our marks. r²SCAN+rVV10's adsorption energies of water and ammonia, with no vibrations, against 6 from thermal desorption off single faces of TiO2 and MgO: 24% off on average (our mark is 25%), and 5 are too large in size; the changes between them are 40% off (mark 50%), and 6 of 6 go the right way. This met our marks. r²SCAN+rVV10's surface energies with water, against 7 measured on powders: 62% off on average (our mark is 25%), and 0 are too large in size; the changes between them are 92% off (mark 50%), and 13 of 17 go the right way. This missed our marks. A search with twice the effort, from another seed, found a lower form, by over 0.02 J/m², in 3 of 34 films with an ending or moved ions that keep their phase. The largest gain was 0.09 J/m², or 8% of their mean surface energy. The records give the forms so found, but a film with no such start may have missed as much."], "members": [{"member": "HfO2", "note": "It has left its phase, as it was cut, and its middle fits the monoclinic (P2₁/c) crystal. The first empty level of the film lies so near the vacuum's that it may be a state of the vacuum.", "r²SCAN+rVV10": 21.7, "r²SCAN": 18.3, "PBEsol": 8.4, "LDA": -81.8, "one-shot HSE06": 36.1, "HSE06": 34.5}, {"member": "ZrO2", "note": "It has left its phase, as it was cut.", "r²SCAN+rVV10": 8.1, "r²SCAN": 6.5, "PBEsol": -5.1, "LDA": -90.5, "one-shot HSE06": 21.2, "HSE06": 20.4}, {"member": "Hf0.5Zr0.5O2", "note": "It has left its phase, as it was cut, and its middle fits the monoclinic (P2₁/c) crystal.", "r²SCAN+rVV10": 15.5, "r²SCAN": 12.6, "PBEsol": 1.8, "LDA": -85.8, "one-shot HSE06": 27.6, "HSE06": 26.3}], "agreement": {"margin": 3.0, "all methods": {"on_each_member's_sign": {"agree": 0, "disagree": 3}, "on_each_pair's_order": {"agree": 3, "disagree": 0}}, "r²SCAN against r²SCAN+rVV10": {"on_each_member's_sign": {"agree": 3, "disagree": 0}, "on_each_pair's_order": {"agree": 3, "disagree": 0}, "mean_difference": -2.63, "mean_absolute_difference_as_percent_of_the_mean_size": 17.4, "mean_absolute_difference_in_changes_between_members_as_percent_of_their_mean_size": 13.2}, "PBEsol against r²SCAN+rVV10": {"on_each_member's_sign": {"agree": 1, "disagree": 1, "too_close_to_tell": 1}, "on_each_pair's_order": {"agree": 3, "disagree": 0}, "mean_difference": -13.4, "mean_absolute_difference_as_percent_of_the_mean_size": 88.7, "mean_absolute_difference_in_changes_between_members_as_percent_of_their_mean_size": 3.7}, "LDA against r²SCAN+rVV10": {"on_each_member's_sign": {"agree": 0, "disagree": 3}, "on_each_pair's_order": {"agree": 3, "disagree": 0}, "mean_difference": -101.0, "mean_absolute_difference_as_percent_of_the_mean_size": 669.8, "mean_absolute_difference_in_changes_between_members_as_percent_of_their_mean_size": 36.0}, "one-shot HSE06 against r²SCAN+rVV10": {"on_each_member's_sign": {"agree": 3, "disagree": 0}, "on_each_pair's_order": {"agree": 3, "disagree": 0}, "mean_difference": 13.2, "mean_absolute_difference_as_percent_of_the_mean_size": 87.4, "mean_absolute_difference_in_changes_between_members_as_percent_of_their_mean_size": 16.9}, "HSE06 against r²SCAN+rVV10": {"on_each_member's_sign": {"agree": 3, "disagree": 0}, "on_each_pair's_order": {"agree": 3, "disagree": 0}, "mean_difference": 12.0, "mean_absolute_difference_as_percent_of_the_mean_size": 79.2, "mean_absolute_difference_in_changes_between_members_as_percent_of_their_mean_size": 14.7}}}, {"quantity": "the film's gap, in eV", "methods_and_checks": ["Single points, in VASP unless another code is named, on r²SCAN+rVV10 structures that the learned potential PET-MAD searched, at 0 K with static nuclei. One-shot HSE06 is HSE06's energy and levels on r²SCAN+rVV10's orbitals, without self-consistency. The crystals' ionisation energies in HSE06, one-shot or self-consistent, against 9 from photoemission on oxides and GaN: 7% off on average (our mark is 10%), and 3 are too large in size; the changes between them are 71% off (mark 50%), and 24 of 27 go the right way. This missed our marks. A search with twice the effort, from another seed, found a lower form, by over 0.02 J/m², in 3 of 34 films with an ending or moved ions that keep their phase. The largest gain was 0.09 J/m², or 8% of their mean surface energy. The records give the forms so found, but a film with no such start may have missed as much. With hydrogen on the faces, the levels depend on which of several nearly tied arrangements is lowest. In 33 of our first 94 watered films with several forms, those within 0.1 eV of each other differed by over 0.5 eV in the vacuum's step, and by up to 1.9 eV, or 30% of an ionisation energy. One-shot gaps are wider than self-consistent ones by 10% in TiO2, 32% in CeO2, and within 5% of them in our other compounds that had both."], "members": [{"member": "HfO2", "note": "It has left its phase, as it was cut, and its middle fits the monoclinic (P2₁/c) crystal. The first empty level of the film lies so near the vacuum's that it may be a state of the vacuum.", "r²SCAN+rVV10": 4.3, "one-shot HSE06": 5.01, "HSE06": 4.94}, {"member": "ZrO2", "note": "It has left its phase, as it was cut.", "r²SCAN+rVV10": 4.5, "one-shot HSE06": 5.45, "HSE06": 5.25}, {"member": "Hf0.5Zr0.5O2", "note": "It has left its phase, as it was cut, and its middle fits the monoclinic (P2₁/c) crystal.", "r²SCAN+rVV10": 4.4, "one-shot HSE06": 5.15, "HSE06": 5.05}], "agreement": {"margin": 0.05, "all methods": {"on_each_member's_sign": {"agree": 3, "disagree": 0}, "on_each_pair's_order": {"agree": 3, "disagree": 0}}, "one-shot HSE06 against r²SCAN+rVV10": {"on_each_member's_sign": {"agree": 3, "disagree": 0}, "on_each_pair's_order": {"agree": 3, "disagree": 0}, "mean_difference": 0.803, "mean_absolute_difference_as_percent_of_the_mean_size": 18.3, "mean_absolute_difference_in_changes_between_members_as_percent_of_their_mean_size": 120.0}, "HSE06 against r²SCAN+rVV10": {"on_each_member's_sign": {"agree": 3, "disagree": 0}, "on_each_pair's_order": {"agree": 3, "disagree": 0}, "mean_difference": 0.68, "mean_absolute_difference_as_percent_of_the_mean_size": 15.5, "mean_absolute_difference_in_changes_between_members_as_percent_of_their_mean_size": 55.0}}}, {"quantity": "the vacuum's level beside the polarisation's negative face, over that beside its positive one, in eV", "methods_and_checks": ["Single points, in VASP unless another code is named, on r²SCAN+rVV10 structures that the learned potential PET-MAD searched, at 0 K with static nuclei. One-shot HSE06 is HSE06's energy and levels on r²SCAN+rVV10's orbitals, without self-consistency. It hasn't been checked against measurements. A search with twice the effort, from another seed, found a lower form, by over 0.02 J/m², in 3 of 34 films with an ending or moved ions that keep their phase. The largest gain was 0.09 J/m², or 8% of their mean surface energy. The records give the forms so found, but a film with no such start may have missed as much. With hydrogen on the faces, the levels depend on which of several nearly tied arrangements is lowest. In 33 of our first 94 watered films with several forms, those within 0.1 eV of each other differed by over 0.5 eV in the vacuum's step, and by up to 1.9 eV, or 30% of an ionisation energy."], "members": [{"member": "HfO2", "note": "It has left its phase, as it was cut, and its middle fits the monoclinic (P2₁/c) crystal. The first empty level of the film lies so near the vacuum's that it may be a state of the vacuum.", "r²SCAN+rVV10": 0.45, "r²SCAN": 0.45, "PBEsol": 0.45, "LDA": 0.46}, {"member": "ZrO2", "note": "It has left its phase, as it was cut.", "r²SCAN+rVV10": 0.0, "r²SCAN": 0.0, "PBEsol": 0.0, "LDA": 0.0}, {"member": "Hf0.5Zr0.5O2", "note": "It has left its phase, as it was cut, and its middle fits the monoclinic (P2₁/c) crystal.", "r²SCAN+rVV10": 0.0, "r²SCAN": 0.0, "PBEsol": 0.0, "LDA": 0.0}], "agreement": {"margin": 0.05, "all methods": {"on_each_member's_sign": {"agree": 1, "disagree": 0, "too_close_to_tell": 2}, "on_each_pair's_order": {"agree": 2, "disagree": 0, "too_close_to_tell": 1}}, "r²SCAN against r²SCAN+rVV10": {"on_each_member's_sign": {"agree": 1, "disagree": 0, "too_close_to_tell": 2}, "on_each_pair's_order": {"agree": 2, "disagree": 0, "too_close_to_tell": 1}, "mean_difference": 0.0, "mean_absolute_difference_as_percent_of_the_mean_size": 0.0, "mean_absolute_difference_in_changes_between_members_as_percent_of_their_mean_size": 0.0}, "PBEsol against r²SCAN+rVV10": {"on_each_member's_sign": {"agree": 1, "disagree": 0, "too_close_to_tell": 2}, "on_each_pair's_order": {"agree": 2, "disagree": 0, "too_close_to_tell": 1}, "mean_difference": 0.0, "mean_absolute_difference_as_percent_of_the_mean_size": 0.0, "mean_absolute_difference_in_changes_between_members_as_percent_of_their_mean_size": 0.0}, "LDA against r²SCAN+rVV10": {"on_each_member's_sign": {"agree": 1, "disagree": 0, "too_close_to_tell": 2}, "on_each_pair's_order": {"agree": 2, "disagree": 0, "too_close_to_tell": 1}, "mean_difference": 0.00333, "mean_absolute_difference_as_percent_of_the_mean_size": 2.2, "mean_absolute_difference_in_changes_between_members_as_percent_of_their_mean_size": 2.2}}}]}